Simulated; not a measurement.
{"fragment": "cyclo[C(C)CHCHCHCH]", "formula": "C6H4", "face": "Ir(211)", "about": "Part of a network of reactions for the thermal atomic layer deposition of Ir on itself. The slab was cut from the crystal at rev-vdW-DF2's lattice (a = 3.859 Å), and is 8.5 Å thick, with its lowest 50% of atoms held. It has (111) terraces three atoms wide, between (100) steps. In rev-vdW-DF2's tests of this slab with Cl, CO and an adatom, a finer k-mesh than the energies' moved an energy of adsorption by up to 0.008 eV (0.4%), a wider cell (where the site was the same) by 0.009 eV (0.5%), and more held layers by 0.02 eV (1.2%), where the percentages are of those energies' mean size.", "method": "Plane-wave PAW DFT. rev-vdW-DF2 made the structures and vibrations, from starts that learned potentials proposed, and r²SCAN+rVV10, optB88-vdW and RPBE are single points on those structures. optB88-vdW is close kin to rev-vdW-DF2, so their agreement shows little, and RPBE has no dispersion, so it binds large fragments too weakly. A star marks what is adsorbed. Each fragment is alone in its cell on a clean face, where a film that grows is crowded and rough. Energies are electronic, with no zero-point energy unless they say so. The slab is Ir72, with its lowest 36 atoms held, in a cell of 1.09 nm² by 25 Å, with a dipole correction. Its k-mesh is 2×2 shifted for structures and 3×3 shifted for energies, which are extrapolated from a Gaussian smearing of 0.2 eV. Each energy had a search for lower electronic states. rev-vdW-DF2's also tested for a magnet, and the other methods have spin only where it found one. Free molecules and solids were relaxed in rev-vdW-DF2 too, in cells and meshes of their own, and each method has one cutoff for them and the slab. Atoms count as bonded within 1.22 times the sum of their covalent radii plus 0.1 Å, and hollows of different stacking aren't told apart. Wavenumbers are with the slab held still, so by the reduced mass the stretch of a bond to one of its atoms is too low, by up to about half where that atom is much the lighter.", "search": "The learned potential PET-MAD relaxed 112 starts, which were made by docking it at random sites. It then tried 96 changes to the lowest. Another learned potential relaxed 144 more starts. DFT relaxed 5 of the proposed structures.", "known_errors": ["Against 9 binding energies of H, O and small molecules on Ru, Rh and Ir, derived from measurements, the mean absolute error was 0.33 eV (29% of the mean size) in rev-vdW-DF2, 0.49 (43%) in r²SCAN+rVV10, 0.33 (29%) in optB88-vdW and 0.29 (25%) in RPBE. In rev-vdW-DF2, all of them were too strong. RPBE's error is mostly that of NH₃ and two alkanes, which it binds too weakly or not at all. In rev-vdW-DF2, 7 differences between them of over 0.2 eV (0.61 on average) were 25% off, and 100% had the right sign. So rev-vdW-DF2 missed our pass mark (0.2 eV and 25%, with differences under 50% off and 85% right in sign). Trends between faces are barely tested. No measured case had a halogen, a precursor or a large ligand, or was on Mo or a compound.", "A random 75 early fragments were searched again, about three times as hard and from another seed. In rev-vdW-DF2 that found a state over 0.1 eV lower (3% of a mean formation energy) in 6 of them, by at most 0.8 eV. The larger ones among them had had about 50 to 65 starts on PET-MAD, where later ones have 112."], "first_starts_that_became_something_else_on_PET-MAD": {"cyclo[C(C)CHCCHCH]* + H*": 2, "cyclo[CCH(C)CHCHCH]*": 2, "cyclo[C(C)CCHCHCH]* + H*": 1}, "formation_energy_eV": {"reaction": "6 CH4(g) → cyclo[C(C)CHCHCHCH]* + 10 H2(g)", "rev-vdW-DF2": 4.96, "r²SCAN+rVV10": 5.51, "optB88-vdW": 5.19, "RPBE": 7.08, "range": "2.12 eV, 37% of their mean size (0.55 eV without RPBE)", "signs": "agree"}, "in_rev-vdW-DF2": {"bonded": "C to 3 Ir; C to 1 Ir (×4)", "bonds_to_the_slab_Å": {"C1–Ir(s)": [1.99, 2.07, 2.07], "C3–Ir(s)": [2.1], "C5–Ir(s)": [2.24], "C7–Ir(s)": [2.24], "C9–Ir(s)": [2.1]}, "own_bonds_Å": {"C1–C2": 1.44, "C2–C3": 1.47, "C3–C5": 1.45, "C5–C7": 1.48, "C2–C9": 1.47, "C7–C9": 1.45}, "bader_charge_e": -0.39, "bader_charges_e": {"C1": -0.35, "C2": -0.01, "C3": -0.1, "C5": -0.08, "C7": -0.08, "C9": -0.1}, "work_function_eV": {"clean": 5.53, "with_it": 4.67}, "d_band_centre_of_the_bonded_atoms_when_clean_eV": -2.1, "largest_move_of_a_slab_atom_Å": 0.14, "wavenumbers_cm-1": "143 188 225 308 373 412 507 515 585 634 733 757 766 778 799 858 899 943 982 1026 1135 1225 1231 1279 1319 1341 3089 3092 3111 3121", "poses_and_their_eV_above_it_on_the_structures_mesh": [["C to 3 Ir; C to 1 Ir (×4)", 0.0], ["C to 3 Ir; C to 1 Ir (×4)", 0.18], ["C to 3 Ir; C to 1 Ir (×5)", 0.2], ["C to 3 Ir; C to 1 Ir (×2)", 0.22]], "structure_Å": "C1 0.00 0.00 0.16; C2 -0.55 -0.68 1.30; C3 -1.92 -0.46 1.80; H4 -2.31 0.53 2.07; C5 -2.39 -1.75 2.24; H6 -3.28 -1.92 2.84; C7 -1.24 -2.69 2.24; H8 -1.23 -3.60 2.84; C9 -0.07 -1.97 1.80; H10 0.97 -2.16 2.07; Ir(s) -1.36 0.55 -1.31; Ir(s) 0.80 -1.22 -1.31; Ir(s) 1.16 1.42 -0.59; Ir(s) -2.85 -1.26 0.10; Ir(s) -0.67 -3.05 0.10"}, "run_times": ["a search for a fragment's poses with the learned potential PET-MAD (82 atoms): 591 s on 16 vCPUs (AMD EPYC).", "relaxations with a learned potential, and not DFT (82 atoms): 19 s on one shared H100.", "rev-vdW-DF2 relaxation of a slab, 6 runs (72 to 82 atoms): 37 to 237 s each on 16 vCPUs (AMD EPYC, Intel Xeon).", "rev-vdW-DF2 single point on a slab, with a search for lower electronic states, 3 runs (72 to 82 atoms): 23 to 343 s each on 16 vCPUs (AMD EPYC).", "r²SCAN+rVV10 single point on a slab, with a search for lower electronic states, 2 runs (72 to 82 atoms): 120 to 413 s each on 16 vCPUs (AMD EPYC, Intel Xeon).", "optB88-vdW single point on a slab, with a search for lower electronic states, 2 runs (72 to 82 atoms): 48 to 69 s each on 16 vCPUs (AMD EPYC).", "RPBE single point on a slab, with a search for lower electronic states, 2 runs (72 to 82 atoms): 37 to 74 s each on 16 vCPUs (AMD EPYC).", "rev-vdW-DF2 force constants of an adsorbate by finite differences in the DFT code, 2 runs (82 atoms): 542 to 675 s each on 16 vCPUs (AMD EPYC)."]}